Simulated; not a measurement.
{"material": "amorphous SiO₂/largely crystalline HfO₂ with an oxide layer of 75% Tl and 25% Sc", "family": "dipole layers between amorphous silica and largely crystalline hafnia", "design": {"dopant": "Sc", "codopant": "Tl", "share": 75}, "added_cations_1e14_per_cm2": {"Sc": 1.81, "Tl": 5.44}, "method": "Learned potentials made this structure. NEP89 quenched the two films, and PET-MAD relaxed them, and then, with every mass set to 25 u, melted the middle of the stack at 5000 K, held it at 3200 K for 4.5 ps, cooled it to 1400 K in 9 ps and then to 100 K, and relaxed it. r²SCAN at 500 eV (PAW, Γ point, dipole correction) then relaxed it for up to 12 steps, towards 0.12 eV/Å. Atoms tagged 0 stayed where the potentials put them, and those tagged 2 moved as one body. The undoped stacks' and crystalline oxides' values were calculated beforehand in the DFT code, with the same PAW files. A threshold shift is the vacuum step of a blank, which is the same stack with a layer of HfO₂, less this stack's.", "check_against_measurements": "This method missed its check: for six elements, differences between mean shifts were 0.32 V off, where 0.25 was allowed and predicting no change gives 0.44. That supports a large change's direction, and not its size. The other quantities are unchecked. Measured with Sc alone, in other stacks: −0.05 V for a whole film of its oxide, with fixed charge taken out (Adachi et al., ECS Transactions 11(4), 157, 2007). No measured shift was compared for Tl.", "limits": "There is no silicon channel, gate metal or fixed charge, and the layer was put at the interface by hand. The potentials have no explicit long-range electrostatics. PET-MAD's energies favour large dipoles more than r²SCAN's do, so it probably exaggerates differences between layers. The slab's free faces can set its gap. The melt's height is fixed by an assumed volume for each oxide, which the added thickness mostly repeats.", "note": "This is one small glass. Its step scatters from glass to glass by 0.6 to 1.2 V, depending on the layer, so only the mean of many is a prediction. A state's shares are as the DFT code divides it among the atoms, and another division would give other shares.", "zero_of_the_shifts": "The blank only adds HfO₂ to HfO₂, which should shift nothing, yet its vacuum step lies 0.26 ± 0.05 V from that of the stack with no layer, for an unknown cause. So the zero of these shifts is unsure by about that much, and those from the blank were mostly more negative than the measured ones.", "threshold_shift_of_all_cells_V": {"mean": -1.043, "standard_error": 0.072, "cells": 125, "mean_from_the_stack_with_no_layer": -0.776}, "r2SCAN": {"vacuum_step_hafnia_less_silica_eV": -0.427, "slab_gap_eV": 3.383, "highest_filled_state_shares": {"O": 0.61, "Si": 0.0, "Hf": 0.02, "Tl": 0.34, "Sc": 0.03}, "lowest_empty_state_shares": {"O": 0.33, "Si": 0.01, "Hf": 0.06, "Tl": 0.59, "Sc": 0.01}, "threshold_shift_V": -1.2, "largest_force_left_eV_per_angstrom": 0.098, "dopants": {"Sc": {"effective_coordination_number": 4.17, "oxygen_bond_angstrom": 2.019, "share_of_its_oxygens_on_Si": 0.5, "share_of_its_oxygens_on_Hf": 0.38}, "Tl": {"effective_coordination_number": 3.14, "oxygen_bond_angstrom": 2.608, "share_of_its_oxygens_on_Si": 0.38, "share_of_its_oxygens_on_Hf": 0.62}}, "Si_O_Si_bridges": 45, "oxygens_on_one_Si": 6, "O_O_bonds": 0}, "structure_from_the_learned_potentials": {"cell_angstrom": [10.5, 10.5, 29.0], "elements": "O O O Si O Si Si Si O O O O O O Si O Si Si O O O O O O Si O Si O O Si Si Si O Si O O O Si Si O O O O O O O O Si O O O Si O Si O O O O O O Si O Si O Si O Si O Si O Si O O O O O O O Hf O O O O O O Hf Hf Hf O Hf O Hf O O Hf O O O O O O O O O O Hf O O Hf O O O O Hf O Hf Hf O O O O Hf O Hf O O Hf O O O Hf Hf O O Hf Hf Hf Hf O Hf Hf O O Hf O Tl Sc O Tl O Tl Tl Tl O O O Tl Sc", "tags": "10100011111111100111100011000101010111110011101110101110000000100111000011211211212212221111122212121121122211221111222221211221111121222221222111111111111111", "positions_angstrom": [[5.802, 7.91, 11.433], [4.009, 0.845, 5.724], [9.558, 4.681, 16.465], [4.506, 9.771, 5.839], [3.148, 3.468, 6.191], [2.521, 4.906, 6.788], [3.404, 5.003, 9.728], [9.16, 2.959, 9.188], [5.117, 10.196, 12.452], [9.145, 5.274, 11.371], [9.151, 1.94, 12.86], [10.352, 9.412, 12.03], [1.974, 4.557, 10.346], [8.543, 7.581, 12.435], [5.083, 1.359, 12.6], [4.399, 2.02, 8.084], [7.486, 9.611, 6.03], [4.192, 2.288, 9.705], [0.38, 3.593, 14.498], [2.608, 2.031, 9.931], [7.6, 9.884, 11.73], [7.993, 0.663, 5.889], [10.472, 0.589, 6.274], [8.596, 8.468, 5.616], [6.071, 9.519, 11.321], [6.668, 5.626, 10.456], [9.773, 7.464, 6.172], [3.448, 8.718, 5.128], [9.188, 4.302, 8.301], [1.488, 2.992, 10.605], [3.411, 1.947, 6.786], [7.704, 4.559, 11.081], [0.634, 7.739, 5.282], [9.545, 6.3, 12.571], [2.069, 1.305, 7.445], [1.535, 2.734, 12.171], [2.441, 8.778, 12.328], [8.871, 8.915, 11.552], [1.089, 8.292, 11.722], [7.921, 3.233, 10.175], [2.666, 6.396, 6.08], [0.243, 10.16, 8.669], [8.984, 8.584, 9.958], [4.502, 3.853, 9.999], [0.557, 6.864, 12.399], [9.349, 5.873, 6.099], [5.796, 9.863, 9.762], [9.503, 4.267, 14.941], [1.022, 8.057, 10.085], [8.902, 1.745, 8.167], [5.018, 1.67, 10.973], [9.834, 4.478, 6.813], [4.038, 6.286, 10.484], [7.802, 2.677, 13.281], [0.051, 2.723, 9.953], [1.863, 9.152, 6.968], [10.144, 7.732, 7.749], [6.03, 9.548, 5.257], [9.42, 3.087, 6.008], [0.948, 4.583, 6.962], [9.185, 1.55, 6.567], [3.348, 5.159, 8.145], [5.576, 6.785, 10.273], [7.209, 9.273, 7.593], [2.166, 7.961, 5.854], [6.546, 1.652, 13.292], [10.366, 8.624, 9.086], [7.171, 3.974, 12.481], [1.078, 0.036, 7.329], [4.611, 9.432, 7.437], [5.838, 8.989, 8.391], [5.655, 7.423, 8.78], [0.46, 2.542, 18.262], [3.039, 4.268, 19.681], [1.643, 4.309, 23.82], [3.276, 9.441, 18.149], [8.276, 7.849, 20.106], [4.082, 0.8, 23.87], [9.701, 0.831, 18.649], [8.496, 2.469, 18.154], [1.678, 2.562, 21.863], [0.531, 9.578, 18.217], [1.642, 0.808, 23.816], [6.895, 7.803, 23.821], [0.508, 0.791, 20.205], [5.52, 4.303, 22.347], [0.272, 4.305, 22.344], [8.188, 6.052, 23.444], [0.541, 4.327, 20.155], [7.083, 2.592, 19.71], [3.167, 2.353, 17.97], [1.906, 6.025, 19.711], [5.738, 6.052, 18.152], [4.085, 4.302, 23.871], [5.52, 0.801, 22.348], [9.333, 0.804, 23.872], [8.28, 0.811, 20.051], [1.68, 9.553, 21.862], [8.458, 6.265, 18.183], [9.336, 4.304, 23.87], [0.5, 6.147, 18.262], [0.519, 7.839, 20.22], [9.651, 2.556, 22.054], [3.239, 6.208, 18.061], [5.712, 2.57, 18.215], [8.186, 9.551, 23.446], [9.656, 9.557, 22.057], [4.403, 2.551, 22.057], [7.141, 9.575, 19.748], [3.957, 4.077, 16.196], [6.93, 6.054, 21.861], [9.654, 6.054, 22.051], [3.038, 7.784, 20.064], [4.419, 4.251, 18.141], [5.757, 7.757, 20.21], [9.725, 4.279, 18.44], [8.185, 2.553, 23.447], [4.405, 9.55, 22.054], [6.931, 9.548, 21.863], [6.894, 4.306, 23.817], [1.644, 7.802, 23.814], [4.482, 0.739, 18.417], [1.681, 6.05, 21.858], [9.689, 7.849, 18.694], [8.287, 4.325, 19.871], [4.405, 6.051, 22.054], [0.269, 0.807, 22.347], [5.766, 0.784, 20.139], [5.788, 9.444, 18.237], [5.784, 4.325, 20.161], [1.914, 9.549, 19.737], [1.911, 2.533, 19.664], [9.336, 7.802, 23.867], [8.562, 9.573, 18.18], [0.272, 7.803, 22.342], [5.523, 7.801, 22.347], [2.936, 6.051, 23.443], [2.935, 2.553, 23.445], [4.085, 7.801, 23.871], [7.095, 6.026, 19.738], [2.936, 9.55, 23.445], [6.928, 2.552, 21.864], [6.892, 0.802, 23.817], [4.468, 7.792, 18.643], [4.571, 0.737, 16.348], [7.15, 6.352, 16.038], [3.38, 2.13, 15.709], [1.662, 1.203, 15.144], [4.075, 8.024, 13.676], [3.025, 0.777, 19.923], [1.876, 9.492, 15.888], [6.982, 0.711, 16.0], [1.877, 5.883, 15.983], [4.007, 2.022, 13.572], [8.142, 3.343, 14.754], [9.31, 5.636, 14.024], [3.201, 4.401, 13.152], [0.531, 1.865, 13.607]]}, "structure_after_r2SCAN": {"cell_angstrom": [10.5, 10.5, 29.0], "elements": "O O O Si O Si Si Si O O O O O O Si O Si Si O O O O O O Si O Si O O Si Si Si O Si O O O Si Si O O O O O O O O Si O O O Si O Si O O O O O O Si O Si O Si O Si O Si O Si O O O O O O O Hf O O O O O O Hf Hf Hf O Hf O Hf O O Hf O O O O O O O O O O Hf O O Hf O O O O Hf O Hf Hf O O O O Hf O Hf O O Hf O O O Hf Hf O O Hf Hf Hf Hf O Hf Hf O O Hf O Tl Sc O Tl O Tl Tl Tl O O O Tl Sc", "tags": "10100011111111100111100011000101010111110011101110101110000000100111000011211211212212221111122212121121122211221111222221211221111121222221222111111111111111", "positions_angstrom": [[5.732, 7.837, 11.44], [4.009, 0.845, 5.724], [9.105, 4.476, 16.414], [4.506, 9.771, 5.839], [3.148, 3.468, 6.191], [2.521, 4.906, 6.788], [3.343, 4.987, 9.732], [9.107, 2.961, 9.185], [4.936, 10.072, 12.414], [8.986, 5.107, 11.394], [8.871, 1.86, 12.692], [10.232, 9.289, 12.099], [1.89, 4.573, 10.3], [8.397, 7.466, 12.336], [4.835, 1.224, 12.577], [4.399, 2.02, 8.084], [7.486, 9.611, 6.03], [4.092, 2.266, 9.699], [0.065, 3.466, 14.473], [2.498, 2.053, 9.908], [7.49, 9.808, 11.796], [7.993, 0.663, 5.889], [10.472, 0.589, 6.274], [8.596, 8.468, 5.616], [5.978, 9.439, 11.337], [6.586, 5.577, 10.38], [9.773, 7.464, 6.172], [3.448, 8.718, 5.128], [9.188, 4.302, 8.301], [1.407, 3.027, 10.624], [3.411, 1.947, 6.786], [7.537, 4.457, 11.028], [0.634, 7.739, 5.282], [9.368, 6.179, 12.554], [2.069, 1.305, 7.445], [1.438, 2.783, 12.19], [2.313, 8.602, 12.394], [8.758, 8.845, 11.55], [0.953, 8.161, 11.77], [7.787, 3.18, 10.072], [2.666, 6.396, 6.08], [0.243, 10.16, 8.669], [8.915, 8.64, 9.937], [4.415, 3.819, 10.03], [0.388, 6.725, 12.393], [9.349, 5.873, 6.099], [5.772, 9.83, 9.778], [9.178, 4.137, 14.879], [0.923, 8.022, 10.121], [8.902, 1.745, 8.167], [4.847, 1.582, 10.967], [9.834, 4.478, 6.813], [3.974, 6.278, 10.458], [7.524, 2.554, 13.173], [-0.044, 2.728, 10.01], [1.863, 9.152, 6.968], [10.144, 7.732, 7.749], [6.03, 9.548, 5.257], [9.42, 3.087, 6.008], [0.948, 4.583, 6.962], [9.185, 1.55, 6.567], [3.348, 5.159, 8.145], [5.511, 6.755, 10.252], [7.209, 9.273, 7.593], [2.166, 7.961, 5.854], [6.277, 1.538, 13.277], [10.318, 8.634, 9.095], [6.881, 3.836, 12.355], [1.078, 0.036, 7.329], [4.611, 9.432, 7.437], [5.838, 8.989, 8.391], [5.655, 7.423, 8.78], [-0.221, 2.25, 18.162], [2.331, 3.98, 19.602], [0.927, 4.037, 23.718], [2.576, 9.166, 18.048], [7.579, 7.56, 19.99], [3.366, 0.528, 23.768], [9.003, 0.552, 18.557], [7.811, 2.214, 18.06], [0.962, 2.291, 21.762], [-0.172, 9.309, 18.105], [0.926, 0.537, 23.715], [6.179, 7.532, 23.719], [-0.194, 0.511, 20.104], [4.804, 4.032, 22.245], [-0.445, 4.034, 22.243], [7.472, 5.781, 23.343], [-0.163, 4.05, 20.053], [6.398, 2.317, 19.612], [2.502, 2.094, 17.855], [1.215, 5.758, 19.629], [5.06, 5.784, 18.05], [3.369, 4.03, 23.769], [4.803, 0.53, 22.246], [8.616, 0.533, 23.771], [7.581, 0.539, 19.951], [0.964, 9.282, 21.761], [7.778, 5.948, 18.078], [8.619, 4.032, 23.768], [-0.169, 5.907, 18.195], [-0.19, 7.587, 20.121], [8.935, 2.285, 21.953], [2.568, 5.91, 18.001], [5.042, 2.29, 18.117], [7.47, 9.28, 23.344], [8.94, 9.286, 21.955], [3.687, 2.28, 21.955], [6.446, 9.294, 19.652], [3.412, 3.846, 16.094], [6.214, 5.783, 21.76], [8.938, 5.783, 21.949], [2.34, 7.52, 19.97], [3.752, 3.985, 18.106], [5.057, 7.486, 20.109], [9.051, 4.005, 18.376], [7.469, 2.282, 23.346], [3.688, 9.279, 21.953], [6.215, 9.277, 21.762], [6.178, 4.034, 23.716], [0.928, 7.531, 23.712], [3.794, 0.457, 18.338], [0.964, 5.779, 21.756], [8.997, 7.564, 18.586], [7.58, 4.053, 19.79], [3.689, 5.78, 21.952], [-0.448, 0.536, 22.245], [5.066, 0.51, 20.037], [5.096, 9.171, 18.147], [5.062, 4.056, 20.035], [1.204, 9.274, 19.632], [1.216, 2.25, 19.564], [8.62, 7.53, 23.765], [7.856, 9.3, 18.09], [-0.445, 7.532, 22.24], [4.807, 7.53, 22.246], [2.219, 5.78, 23.341], [2.218, 2.282, 23.344], [3.368, 7.53, 23.769], [6.406, 5.756, 19.634], [2.22, 9.279, 23.343], [6.212, 2.281, 21.763], [6.175, 0.531, 23.716], [3.771, 7.524, 18.553], [3.953, 0.434, 16.275], [6.47, 5.734, 15.921], [2.844, 1.889, 15.642], [1.201, 0.964, 14.938], [3.904, 8.059, 13.85], [2.322, 0.503, 19.818], [1.225, 9.261, 15.745], [6.346, 0.389, 15.948], [1.348, 5.672, 15.852], [3.727, 1.81, 13.556], [7.836, 3.216, 14.633], [9.051, 5.546, 14.007], [3.344, 4.293, 13.29], [0.241, 1.816, 13.436]]}, "run_times": ["melt and quench of 2 cells with the learned potential PET-MAD, 64 runs (158 atoms): 2,250 to 5,019 s each on 4 vCPUs (AMD EPYC, Intel Xeon).", "r²SCAN relaxation, 125 runs (158 atoms): 89 to 966 s each on 16 vCPUs (AMD EPYC, Intel Xeon).", "HSE06 single point, 4 runs (158 atoms): 521 to 695 s each on 16 vCPUs (AMD EPYC, Intel Xeon)."]}